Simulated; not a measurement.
{"formula": "In2O3", "space_group": "Ia-3", "property": "point defect", "of": {"defect": "Cr on In's site", "site": ["In", "24d", 0.2839, 0, 0.25]}, "method": {"name": "r²SCAN supercell at one k-point, searched from several starting structures in PBEsol, corrected for its size, and set against HSE06's band edges", "program": "VASP 6.6.1, with our DFT code for the band edges and the permittivity, and pydefect 0.10.1 for the correction", "known_error": "Twenty-nine levels of Ti to Cu, nearly all in tetrahedral semiconductors, were 0.2 eV from measured ones on average, but both in gaps of over 3.5 eV were 0.8 too high; formation energies were 0.5 eV off for Schottky and Frenkel pairs, nearly all in halides, and a like calculation of neutral oxygen vacancies was 0.8 eV off. This method failed a later check on 3d metals on a host atom's site, though it would have passed without the cases in Ge. It missed 8 of 35 measured levels, and we allowed at most a fifth. With each missed one put at a band edge, it was off by 19% of the gap on average, and a guess of mid-gap by 23%. That leaves out 10 more, which it hadn't been run for. Of the 19 in hosts other than Ge it missed 1, and was off by 10%, against that guess's 24%."}, "notes": ["Only the nearest neighbours are listed, so longer bonds may be left out. An element's sites are numbered in the order in which the structure lists them.", "The remaining notes are on the crystal's structure and ground state.", "The gap of an oxide of Zn, Cd, In or tetravalent Sn in r²SCAN is often half the real one."], "caution": "Some of these results are doubtful; see the notes after them.", "values": {"stable_charges": null, "transition_levels": null, "formation_energy_with_fermi_level_at_valence_band_top_eV": null, "formation_energy_with_fermi_level_in_mid_gap_eV": null}, "structure": {"cell": {"a": 10.158}, "sites": [["In", "8a", 0, 0, 0], ["In", "24d", 0.2839, 0, 0.25], ["O", "48e", 0.0954, 0.1402, 0.6321]], "relaxed_in": "r²SCAN", "starting_structure": "a measured one from the Crystallography Open Database"}, "ground_state": {"method": "r²SCAN", "program": "our DFT code", "energy_above_hull_meV_per_atom": 0, "magnetic_order": "none"}, "notes_on_the_results": {"notes": ["Charges from +3 to −1 were calculated, in a supercell of 80 atoms whose images lie 10.2 Å apart. There, at one mean-value k-point, away from Γ, VASP relaxed 60 defect structures with PBEsol, and then, with r²SCAN, the best at each charge that the defect held. A relaxation stops, often at its first step in the second functional, once it is predicted to gain under 4 meV more in the first or 8 meV in the second, and that gain is counted. One that runs out of steps may have up to 50 meV left. The size correction (after Kumagai and Oba) uses a static permittivity of 10.5. Each of two sites of In had its own search through the charges. The numbers here are for the site In2, on which the defect costs least in PBEsol at a charge of +3.", "The band edges are HSE06's, by our DFT code, 2.6 eV apart. Aligned by the mean electrostatic potential, HSE06's valence-band top lies 0.72 eV below r²SCAN's, and its conduction-band bottom 0.21 eV above r²SCAN's, whose gap is 1.66 eV with the supercell's settings. Unless it is said below, a deep level stays put while those edges move, so its depth changes by that edge's shift.", "The defect's levels aren't settled, since at a charge of −1 a run didn't finish or didn't settle.", "The study goes on without counting those runs of the defect, so none of the numbers below is settled. That leaves no calculated state at a charge of −1, though one there may be stable. It may lie far lower, so any formation energy below may be far too high, and any charge beyond those that were calculated is a guess. As the Fermi level rises through the gap, the defect's charge goes from +3 to +2, then +1, then 0. (+3/+2) lies 0.48 eV above the valence-band top and 2.12 eV below the conduction-band bottom. (+2/+1) lies 1.03 eV above the valence-band top and 1.57 eV below the conduction-band bottom. (+1/0) lies 1.94 eV above the valence-band top and 0.66 eV below the conduction-band bottom.", "At a charge of +3, it has 6 O at 1.74 to 2.22 Å, where In had 6 O at 2.14 to 2.23 Å. At a charge of +2, with one unpaired electron and 80% of the atoms' spin on one Cr, it has 6 O at 1.78 to 2.16 Å, where In had 6 O at 2.14 to 2.23 Å. At a charge of +1, with two unpaired electrons and 90% of the atoms' spin on one Cr, it has 6 O at 1.91 to 2.09 Å, where In had 6 O at 2.14 to 2.23 Å. At a charge of 0, with three unpaired electrons and 95% of the atoms' spin on one Cr, it has 6 O at 2.02 to 2.07 Å, where In had 6 O at 2.14 to 2.23 Å.", "Formation energy, not settled: −0.02 eV with the Fermi level in mid-gap (−2.83 eV at the valence-band top and 0.62 eV at the conduction-band bottom), under the conditions of growth that favour the defect most, with chemical potentials, counted from the elements at 0 K, of −1.49 eV for Cr and −0.03 eV for In, in equilibrium with solid Cr₂O₃ from the Materials Project. Where the energy is below zero, the defect would form until it had moved the Fermi level.", "At a charge of +2 the defect can capture an electron from the conduction-band bottom, which frees 1.57 eV. Its luminescence isn't settled, since its levels aren't, so these numbers are only for information. The atoms then move, by 2.1 amu^½ Å in mass-weighted distance, and give 0.90 eV to phonons, so the emission peaks at 0.67 eV. Of that relaxation, 0.22 eV is the correction for the cell's size, mostly for the ions' polarisation beyond it. The motion and its forces are only those within the cell. By the forces that set off that motion, the phonons' mean energy is 68 meV, and so the Huang–Rhys factor is 13. That makes the band 0.58 eV wide at half its height in the cold, and 0.63 eV at 300 K. The two states' parabolas cross 0.13 eV up, which is the classical barrier to capture without light. Any error in HSE06's gap passes into these energies.", "At a charge of −1 at least one starting structure didn't settle, or rearranged the whole cell, and is left out. Where Cr has a partly filled d or f shell, its levels are less sure, since r²SCAN misplaces such a shell.", "The levels on the other site are only for information, and are from r²SCAN's energies, counted from HSE06's valence-band top. On In1 it costs 0.17 eV more in mid-gap, and has (+3/+2) at 0.17 eV; (+2/+1) at 0.74 eV; (+1/0) at 1.43 eV, though that isn't settled. On In1 the levels aren't settled, since at a charge of −1 a run didn't finish or didn't settle. So a lower state on another site may have been missed.", "No functional gave this defect settled charges or levels, so there are none to compare.", "Across a series of dopants on In's site in this crystal, r²SCAN and HSE06 mostly agree on the trend of the levels that both give as values. Among 13 dopants, 40 pairs of those levels have the same charges and lie at least 5% of the gap apart in some functional, and both put 38 of these pairs in the same order. That leaves out any level that one of them doesn't settle, on which they may agree less. On whether a dopant can turn positive, negative, both or neither anywhere in the gap, they agree for 12 of the 14 whose stable charges both give. DD-RSH-CAM has too few of those levels to be compared."]}, "run_times": {"this_property": ["Our DFT code, r²SCAN single point (40 atoms, 3×3×3 k-mesh): 7 s on 4 vCPUs (AMD EPYC).", "Our DFT code, HSE06 single point with band energies (40 atoms, 3×3×3 k-mesh, bands at 4 k-points): 1.7 min on 32 vCPUs (AMD EPYC).", "Our DFT code, r²SCAN single point with band energies (40 atoms, 32 k-points, bands at 4 k-points): 18 s on 4 vCPUs (AMD EPYC).", "Our DFT code, r²SCAN DFPT Γ-point phonons, permittivity and Born charges with their ground state (40 atoms, 3×3×3 k-mesh, further k-points of its own for the field's response): 2.6 min on 16 vCPUs (AMD EPYC).", "pydefect, finite-size charge corrections, 60 runs: 2 to 4 s each on 4 vCPUs (AMD EPYC), summing to 2.8 min.", "Its runs, timed or not, include those on the perfect crystal, and any on an element, but not those behind its hull of competing phases."]}}